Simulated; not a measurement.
{"formula": "DyPdBi", "space_group": "F-43m", "property": "point defect", "of": {"defect": "Sn on Bi's site"}, "method": {"name": "r²SCAN supercell at one k-point, searched from several starting structures in PBEsol, corrected for its size, and set against HSE06's band edges", "program": "VASP 6.6.1, with our DFT code for the band edges and the permittivity, and pydefect 0.10.1 for the correction", "known_error": "Twenty-four acceptors' levels were 0.26 eV from measured ones on average, and mostly too deep; formation energies were 0.5 eV off for Schottky and Frenkel pairs, nearly all in halides, and a like calculation of neutral oxygen vacancies was 0.8 eV off; those tests had no host whose gap r²SCAN closes."}, "notes": ["Charges from +1 to −1 were calculated, in a supercell of 48 atoms whose images lie 11.5 Å apart. There, at one mean-value k-point, away from Γ, VASP relaxed eight defect structures with PBEsol, and then, with r²SCAN, the best at each charge that the defect held. A relaxation stops, often at its first step in the second functional, once it is predicted to gain under 4 meV more in the first or 8 meV in the second, and that gain is counted. One that runs out of steps may have up to 50 meV left. The size correction (after Kumagai and Oba) uses a static permittivity of 20, from our DFT code's perturbation theory with r²SCAN. That functional gives this crystal a direct gap of only 0.09 eV, so the permittivity is a rough one, from a coarse k-mesh that avoids the points of high symmetry.", "This method can miss carriers that trap themselves on low-spin Co in its oxides, so it may miss one on Pd here, and a shallow level may in truth be deep.", "The remaining notes are on the crystal's structure and ground state.", "Dy is calculated as trivalent, with its 4f electrons held in the core, so their moment and levels are left out. Its PAW file is pslibrary's, regenerated with an added f projector that was set by agreement with VASP.", "Without spin–orbit coupling, the gap in r²SCAN of a compound of Pb, Bi or Po can be far wider than the real one, as it is in PbTe and Bi₂Te₃.", "The ground state's values with spin–orbit coupling are our DFT code's without it, plus the changes that VASP finds in r²SCAN, since our DFT code can't add it with our PAW files that hold 4f electrons in the core."], "caution": "Some of these results are doubtful; see the notes after them.", "values": {"host_band_gap_eV": 0.24, "stable_charges": [0, -1], "transition_levels": [{"charges": "0/-1", "above_valence_band_eV": 0.01, "below_conduction_band_eV": 0.23, "kind": "shallow acceptor"}], "formation_energy_with_fermi_level_at_valence_band_top_eV": {"0": -0.26, "-1": -0.25}, "formation_energy_with_fermi_level_in_mid_gap_eV": -0.37, "growth_for_these_energies": {"favours_the_defect": "most", "chemical_potentials_from_elements_at_0_K_eV": {"Sn": -0.02, "Bi": -0.24}, "in_equilibrium_with": ["solid DyPdSn (structure by analogy)"]}}, "structure": {"cell": {"a": 6.668}, "sites": [["Dy", "4a", 0, 0, 0], ["Pd", "4c", 0.25, 0.25, 0.25], ["Bi", "4b", 0.5, 0.5, 0.5]], "relaxed_in": "r²SCAN", "starting_structure": "a calculated one from the Materials Project"}, "ground_state": {"method": "r²SCAN", "program": "our DFT code", "energy_above_hull_meV_per_atom": 0, "magnetic_order_without_4f_moments": "none"}, "notes_on_the_results": {"notes": ["Its formation energy is below zero at every Fermi level, so either the crystal takes up this defect in bulk, or a competing phase that would limit it isn't listed.", "Aligned by the mean electrostatic potential, HSE06's valence-band top lies 0.10 eV below r²SCAN's, and its conduction-band bottom 0.07 eV above r²SCAN's, whose gap is 0.07 eV with the supercell's settings. Spin–orbit coupling is left out, and may narrow that gap by up to about 1 eV. The 4f electrons of Dy are held in the core, so any band edge, level or trapping that they would bring is left out. Unless it is said below, a deep level stays put while those edges move, so its depth changes by that edge's shift.", "The level (0/−1) is shallow: no deeper state of its hole was found by a search that began in PBEsol, and a hydrogen-like model with a calculated band mass of 0.25 free-electron masses binds it by under 0.01 eV.", "At a charge of −1, it has 4 Pd at 2.84 Å and 6 Dy at 3.29 Å, where Bi had 4 Pd at 2.89 Å and 6 Dy at 3.33 Å.", "With so narrow a gap in r²SCAN the bands are far from parabolic, so the band mass is rough, and so is a shallow level's depth. Only the nearest neighbours are listed, so longer bonds may be left out."]}, "run_times": {"this_property": ["Our DFT code, r²SCAN single point, 2 runs (3 atoms): 4 s (5×5×5 k-mesh) and 13 s (14×14×14 k-mesh) on 4 vCPUs (AMD EPYC).", "Our DFT code, HSE06 single point (3 atoms, 6×6×6 k-mesh): 9 s on 16 vCPUs (AMD EPYC).", "Our DFT code, HSE06 single point with band energies, 3 runs (3 atoms, 6×6×6 k-mesh, bands at 2 k-points): 20 to 24 s each on 16 vCPUs (AMD EPYC), summing to 65 s.", "Our DFT code, r²SCAN single point with band energies (3 atoms, 6×6×6 k-mesh, bands at 4 k-points): 4 s on 4 vCPUs (AMD EPYC).", "Our DFT code, r²SCAN DFPT permittivity and Born charges with their ground state (3 atoms, 5×5×5 k-mesh): 43 s on 4 vCPUs (AMD EPYC).", "Our DFT code, r²SCAN DFPT Γ-point phonons with their ground state (3 atoms, 5×5×5 k-mesh): 58 s on 4 vCPUs (AMD EPYC).", "pydefect, finite-size charge corrections, 7 runs: 3 to 7 s each on 4 vCPUs (AMD EPYC), summing to 36 s.", "Its runs, timed or not, include those on the perfect crystal, and any on an element, but not those behind its hull of competing phases."]}}